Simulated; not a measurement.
{"formula": "CaY2In", "space_group": "P4/mmm", "property": "magnetic ground state among collinear orders", "method": {"name": "r²SCAN", "program": "dft", "known_error": "On metals with no moment on V to Ni or in an f shell in our tests, it told rightly whether a magnet has a net moment or is an antiferromagnet in 4 of 7, gave moments to 7 of 18 that have no magnetic order, and made weak magnets' moments several times too large. Its competing phases and elements may have used any of our builds. Put on one zero, their energies agreed within 0.13 meV per atom in nine of ten, but about one magnetic run in fifty ended in another state."}, "notes": ["The moments are spins alone, and a site's is that within a sphere whose radius is about 0.4 of its atom's shortest bond."], "caution": "Some of these results are doubtful; see the notes after them.", "structure": {"cell": {"a": 4.979, "c": 4.796}, "sites": [["Ca", "1a", 0, 0, 0], ["Y", "2e", 0, 0.5, 0.5], ["In", "1c", 0.5, 0.5, 0]], "relaxed_in": "r²SCAN", "starting_structure": "a calculated one from the Alexandria database"}, "values": {"magnetic_order": "antiferromagnetic", "kind_of_order_is_decided_in_this_method": false, "net_moment_μB_per_formula_unit": 0.0, "site_moments_μB": {"Y": [0.29, -0.29]}, "list_of_orders": [{"order": "the ground state's order (spins opposed in none of the Y–Y pairs at 3.52 Å, all at 4.80 Å and none at 4.98 Å)", "energy_meV_per_magnetic_atom": -2.7}, {"order": "parallel spins", "energy_meV_per_magnetic_atom": 0}, {"order": "spins opposed in all of the Y–Y pairs at 4.80 Å and half at 4.98 Å (0.3 μB on only half of the Y)", "energy_meV_per_magnetic_atom": 8.6}, {"order": "spins opposed in half of the Y–Y pairs at 3.52 Å, all at 4.80 Å and all at 4.98 Å", "energy_meV_per_magnetic_atom": 13.9}]}, "ground_state": {"method": "r²SCAN", "program": "dft", "energy_above_hull_meV_per_atom": 90}, "notes_on_the_results": {"notes": ["By their coarse meshes of k-points, the list's energies can be several meV off.", "The magnetic order is undecided, since the lowest states are too close to rank with confidence. One of them has a net moment of 0.8 μB per formula unit, and the values are for another. Spins are parallel out to 3.52 Å, and opposed in all of the Y–Y pairs at 4.80 Å and in none at 4.98 Å. The spins form alternating (001) layers, 4.8 Å apart. DFT often gives a metal weak moments that the real one lacks, so this one's may not be real.", "This is the lowest state found from eight collinear starts. The list's distances and energies, per Y, are from rougher runs with fewer k-points, on the structure relaxed from parallel spins. With the full k-points, and relaxed only where that promised a gain, this state lies 3.1 meV per Y below parallel spins. Relaxing this order promised next to no gain, so its structure is the one to which the parallel start relaxed. The list leaves out further states, from +13.9 up."]}}